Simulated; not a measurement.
{"formula": "V3S5", "space_group": "P-1", "property": "plasma frequency and Fermi velocity", "method": {"name": "r²SCAN", "program": "The DFT code and BoltzTraP2 26.3.1", "known_error": "In our tests on 28 metals, its plasma frequencies missed the measured ones by 13% in the median and were mostly too high, most of all in the magnets Fe and FeSn, at 1.7 and 2.6 times the measured."}, "notes": ["BoltzTraP2 interpolated the bands from 3140 irreducible k-points. The sums over the Fermi surface are at 300 K, without spin–orbit coupling. The plasma frequency is Drude's, unscreened. All electrons are taken to have one mean free path λ, which isn't calculated. Correlations that make electrons heavier are left out.", "These are the figures of the magnetic order that is given, and can change much with that order.", "The remaining notes are on the crystal's structure and ground state.", "Without a U, r²SCAN can turn an insulating sulfide or selenide with moments into a metal, as r²SCAN did GaV₄S₈ in our tests, though most such metals had no gap in HSE06 either.", "r²SCAN can give a metal moments that are too large, or that the real one lacks, and can choose the wrong order.", "r²SCAN's large moments on V made several metals' volumes over 5% too large in our tests."], "caution": "The crystal's structure or ground state is in some doubt; see the notes after the results.", "structure": {"cell": {"a": 5.937, "b": 6.614, "c": 8.14, "alpha": 105.81, "beta": 111.58, "gamma": 91.55}, "sites": [["V", "1a", 0, 0, 0], ["V", "1e", 0.5, 0.5, 0], ["V", "2i", 0.1045, 0.7019, 0.2282], ["V", "2i", 0.3302, 0.0933, 0.5947], ["S", "2i", 0.0172, 0.9589, 0.6948], ["S", "2i", 0.1989, 0.4343, 0.6979], ["S", "2i", 0.2065, 0.3569, 0.0929], ["S", "2i", 0.3716, 0.8426, 0.1007], ["S", "2i", 0.4192, 0.746, 0.5118]], "relaxed_in": "r²SCAN", "starting_structure": "a calculated one from the Materials Project"}, "values": {"plasma_frequency_eV": 0.74, "rms_fermi_velocity_1e5_m_per_s": 1.03, "resistivity_times_mean_free_path_1e-16_ohm_m2": 103, "lowest_plasma_frequency_eV": 0.62, "highest_plasma_frequency_eV": 0.86, "resistivity_times_mean_free_path_along_best_axis_1e-16_ohm_m2": 80.0, "resistivity_times_mean_free_path_along_worst_axis_1e-16_ohm_m2": 152, "spin_polarisation_of_current_percent": 100}, "ground_state": {"method": "r²SCAN", "program": "dft", "energy_above_hull_meV_per_atom": 25, "magnetic_order": "ferromagnetic", "kind_of_order_is_decided_in_this_method": false}, "notes_on_the_results": {"notes": ["The plasma frequency is 0.86 eV at 33° from a, 0.73 at 39° from the normal to the bc plane and 0.62 at 38° from b, with a root mean square of 0.74.", "The resistivity times λ is 80.0 × 10⁻¹⁶ Ω m² at 50° from a, 99.9 at 26° from the normal to the bc plane and 152 at 39° from c, with a harmonic mean of 103.", "The mean plasma frequency is 0.74 eV for the majority spin and 0.00 eV for the minority spin, which add in squares. In these sums the two spins have 0.35 and 0.00 states per eV and atom. With one relaxation time, the current's spin polarisation is 100%, in favour of the majority spin.", "The remaining notes are on the crystal's structure and ground state.", "Learned potentials relaxed some other structures of this formula and put them higher, and DFT didn't calculate them, so one may still be lower.", "The magnetic order is undecided, since the lowest states are too close to rank with confidence."]}, "run_times": {"this_property": ["r²SCAN single point with band energies, 15 runs (16 atoms, 432 k-points, spin-polarised): from 50 s (bands at 148 k-points) to 94 s (bands at 448 k-points) on 16 vCPUs (AMD EPYC), summing to 19 min.", "BoltzTraP2, band interpolation and Boltzmann transport, 4 runs (16 atoms): from 3 s (11 bands, 148 irreducible k-points) to 42 s (12 bands, 3,140 irreducible k-points) on 4 vCPUs (AMD EPYC), summing to 56 s.", "Together these used 5.2 vCPU-hours."]}}